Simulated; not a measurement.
{"formula": "Rb2PbZnF6", "space_group": "Fm-3m", "property": "electric field gradients and quadrupole couplings", "method": {"name": "r²SCAN", "program": "dft", "known_error": "In our tests on 74 crystals, 83 quadrupole couplings of various elements lay typically 10% from the measured ones, and within 25% four times in five, though small ones can be far off."}, "notes": ["The gradients are for atoms at rest. Vzz is the tensor's principal value of largest size.", "Spin–orbit coupling is left out, which can move the gradients at and beside Pb. In our tests it moved some heavy elements' by next to nothing, and Bi's in Bi₂Se₃ by over half.", "The remaining notes are on the crystal's structure and ground state.", "Without spin–orbit coupling, the gap in r²SCAN of a halide of Tl or Pb is typically about 10% too narrow.", "With spin–orbit coupling a gap in r²SCAN is usually too narrow, so it needn't be nearer the real one than the gap without."], "structure": {"cell": {"a": 8.863}, "sites": [["Rb", "8c", 0.25, 0.25, 0.25], ["Pb", "4a", 0, 0, 0], ["Zn", "4b", 0.5, 0.5, 0.5], ["F", "24e", 0.2711, 0, 0]], "relaxed_in": "r²SCAN", "starting_structure": "a calculated one from the Alexandria database"}, "values": {"sites": {"Rb": {"Vzz_1e21_V_per_m2": 0.0}, "Pb": {"Vzz_1e21_V_per_m2": 0.0}, "Zn": {"Vzz_1e21_V_per_m2": 0.0}, "F": {"Vzz_1e21_V_per_m2": 6.42, "asymmetry": 0.0, "Vzz_axis": "along ⟨100⟩ (towards a neighbouring Zn)"}}}, "ground_state": {"method": "r²SCAN", "program": "dft", "energy_above_hull_meV_per_atom": 25, "magnetic_order": "none"}, "notes_on_the_results": {"notes": ["Among the atoms of F, Vzz lies along 3 different directions.", "By Löwdin's projections, F's p orbital along the axis of Vzz holds 1.84 electrons, and the two across it 1.96 each on average. These counts move charge from anions to cations, so they compare only between sites with like neighbours, and to about 0.03 electron. In our tests an imbalance of under 0.2 electron followed the gradient poorly."]}, "run_times": {"this_property": ["r²SCAN single point with electric field gradients (10 atoms, 6×6×6 k-mesh): 9 s on 4 vCPUs (Intel Xeon).", "r²SCAN single point (10 atoms, 6×6×6 k-mesh): 9 s on 4 vCPUs (Intel Xeon).", "Together these used 72 vCPU-seconds."]}}